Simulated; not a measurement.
{"formula": "La3Ni4In4", "space_group": "Immm", "property": "optical response and colour of a metal", "method": {"name": "r²SCAN", "program": "dft", "known_error": "In our tests on 21 metals, its reflectance near 633 nm missed the measured one by 4 percentage points in the median, but by 19 to 28 in copper, TiN and AuAl₂, and in an earlier test by 38 in VN."}, "notes": ["The spectrum is that of independent particles, without local fields or spin–orbit coupling. The free electrons' damping isn't calculated, but taken as 0.1 eV. The transitions between bands are smeared by 0.1 eV, and their lifetimes, which would smooth peaks and dips, are left out.", "A reflectance is a flat surface's at normal incidence, and the colour is that of its mirror reflection in daylight. They and ε are means over polarisations. The film is free-standing and has that mean ε, and the sunlight is AM1.5G. The sphere is far smaller than the wavelength, and a value for a range is a mean over photon energy. The dip is the lowest clear local minimum from 390 to 750 nm, and its place is only rough.", "r²SCAN misplaces the f levels of La, so the transitions from or to them are unreliable.", "The lowest plasmon is taken as the first energy at which ε₁ rises through zero with an ε₂ under 2, or under 5 if that zero is sharp. The strongest peak of energy loss can lie far higher. Over 8 eV ε₁ often grazes zero, so the plasmon can be many eV wide, and another zero could have counted. Its energy hasn't been tested against measurement."], "structure": {"cell": {"a": 4.145, "b": 7.804, "c": 14.475}, "sites": [["La", "2a", 0, 0, 0], ["La", "4j", 0.5, 0, 0.3847], ["Ni", "4h", 0, 0.194, 0.5], ["Ni", "4i", 0, 0, 0.227], ["In", "8l", 0, 0.3071, 0.3261]], "relaxed_in": "r²SCAN", "starting_structure": "a guess, made by putting other elements into a known structure and scaling its cell"}, "values": {"unscreened_plasma_energy_of_free_electrons_eV": 3.24, "least_unscreened_plasma_energy_over_polarisations_eV": 2.52, "polarisation_of_plasmon_and_onset": "along a", "lowest_plasmon_eV": 12.31, "interband_onset_eV": null, "reflectance_percent": {"450 nm": 56, "550 nm": 59, "633 nm": 54, "650 nm": 54}, "permittivity_at_633_nm": {"ε1": 1.6, "ε2": 23}, "dip_in_reflectance": {"wavelength_nm": 670, "reflectance_percent": 53}, "interband_ε2": {"0.5 eV": 75, "0.75 eV": 39, "1 eV": 33, "1.25 eV": 32, "1.5 eV": 25, "2 eV": 23, "3 eV": 13, "5 eV": 5.5}, "colour_CIELAB": {"L*": 81, "a*": -3, "b*": 2, "C*": 4}, "sunlight_absorbed_by_an_opaque_piece_percent": 41, "daylight_through_a_10_nm_film_percent": 20, "width_of_hyperbolic_range_eV": 0.0, "absorption_of_a_small_sphere_in_water_um2_per_um3": {"400 to 700 nm": 15, "700 to 1350 nm": 5.3}, "mean_interband_ε2_from_800_to_2500_nm": 37}, "ground_state": {"method": "r²SCAN", "program": "dft", "energy_above_hull_meV_per_atom": 72, "magnetic_order": "none"}, "notes_on_the_results": {"notes": ["The free electrons' plasma energy is 3.24 eV (4.0 along a, 3.1 along b and 2.5 along c). The plasmon is given for light polarised along a, where the crystal conducts best. That polarisation's ε₁ first rises through zero at 1.09 eV, but with an ε₂ of 28 that is too damped to count as a plasmon. The lowest zero that is sharp, or has little loss, is the plasmon at 12.31 eV.", "For light polarised along a, the ε₂ of the transitions between bands is already over 1 at 0.3 eV, the lowest energy that is looked at, so no onset is given. A clear window, in which it stays under 1 just above the plasmon, is looked for only where the plasmon lies under 5 eV.", "At 633 nm, by axis, ε is −3.6 + 22i along a, 4.9 + 16i along b and 3.5 + 29i along c. Depending on the polarisation, it reflects 58% along a, 46% along b and 58% along c, a contrast of 12 points.", "The absorption of a small sphere of it in water has no strong, clear peak between 0.5 and 5 eV, but rises to 96 μm² per μm³ by 5 eV. The sphere's plasmon needs ε₁ near −3.5 and a small ε₂.", "From 1.55 eV to 2.38 eV, ε₁ is negative for one polarisation and positive for another, and that is the widest of several such stretches. But to count as hyperbolic it has to be larger in size than ε₂ in both, and no such range is 0.05 eV wide. Within that stretch it comes nearest at 2.13 eV, where ε is −5.3 + 21i along a, 5.1 + 20i along b and −4.2 + 30i along c."]}, "run_times": {"this_property": ["r²SCAN single point with independent-particle optics (11 atoms, 288 k-points, 144-point k-mesh for the optics, 203 bands, k·p interpolation between the k-points): 2.9 min on 4 vCPUs (Intel Xeon)."]}}